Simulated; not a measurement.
{"formula": "AgHgSBr", "space_group": "Pmma", "property": "electric field gradients and quadrupole couplings", "method": {"name": "r²SCAN+rVV10", "program": "dft", "known_error": "These runs use's own PAW data, which differ from the ground state's."}, "notes": ["The gradients are for atoms at rest. Vzz is the tensor's principal value of largest size. A coupling is the size of eQVzz/h, for the isotope's tabulated quadrupole moment Q (Stone, IAEA, INDC(NDS)-0833, 2021). A site's number counts its element's sites in the structure's order.", "Spin–orbit coupling is left out, which can move the gradients at and beside Hg. In our tests it moved some heavy elements' by next to nothing, and Bi's in Bi₂Se₃ by over half.", "The remaining notes are on the crystal's structure and ground state.", "A real form can lie above another if it is made at high pressure or temperature. DFT can also misrank two forms, as r²SCAN puts rutile above anatase, and hcp Co above bcc.", "r²SCAN+rVV10 puts Cu's and Ag's filled d levels too high, so such a compound's gap is typically 0.6 to 1.1 eV too narrow, and can close."], "caution": "Some of these results are doubtful; see the notes after them.", "structure": {"cell": {"a": 9.209, "b": 4.711, "c": 9.61}, "sites": [["Ag", "4i", 0.0864, 0, 0.2898], ["Hg", "2b", 0, 0.5, 0], ["Hg", "2f", 0.25, 0.5, 0.7277], ["S", "4j", -0.008, 0.5, 0.7521], ["Br", "2e", 0.25, 0, 0.0109], ["Br", "2e", 0.25, 0, 0.5259]], "relaxed_in": "r²SCAN+rVV10", "starting_structure": "a measured one from the Crystallography Open Database"}, "values": {"sites": {"Ag": {"Vzz_1e21_V_per_m2": -10.8, "asymmetry": 0.94}, "Hg1": {"Vzz_1e21_V_per_m2": -61.2, "asymmetry": 0.08, "Vzz_axis": "along c (towards a neighbouring S)", "isotope": "201Hg", "quadrupole_coupling_size_MHz": 573, "highest_NQR_line_MHz": 287}, "Hg2": {"Vzz_1e21_V_per_m2": -58.6, "asymmetry": 0.08, "Vzz_axis": "along a (towards a neighbouring S)", "isotope": "201Hg", "quadrupole_coupling_size_MHz": 549, "highest_NQR_line_MHz": 275}, "S": {"Vzz_1e21_V_per_m2": -8.27, "asymmetry": 0.32, "isotope": "33S", "quadrupole_coupling_size_MHz": 13.9, "highest_NQR_line_MHz": 7.05}, "Br1": {"Vzz_1e21_V_per_m2": 3.96, "asymmetry": 0.07, "isotope": "79Br", "quadrupole_coupling_size_MHz": 29.6, "highest_NQR_line_MHz": 14.8}, "Br2": {"Vzz_1e21_V_per_m2": 15.0, "asymmetry": 0.01, "isotope": "79Br", "quadrupole_coupling_size_MHz": 112, "highest_NQR_line_MHz": 56.1}}}, "ground_state": {"method": "r²SCAN+rVV10", "program": "dft", "energy_above_hull_meV_per_atom": 10, "magnetic_order": "none"}, "notes_on_the_results": {"notes": ["We haven't compared a gradient at Hg1 and Hg2 with measurement, so the known error doesn't cover it.", "Where the asymmetry is near 1, Vzz's sign and axis say little.", "The remaining notes are on the crystal's structure and ground state.", "The crystal lies 10 meV per atom above another structure of this formula, one from our own calculations in space group Pbam."]}, "run_times": {"this_property": ["r²SCAN+rVV10 single point with electric field gradients (16 atoms, 90 k-points): 36 s on 4 vCPUs (Intel Xeon)."]}}